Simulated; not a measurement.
{"formula": "C12H8Cl2N4Pd", "space_group": "P2_1/c", "property": "spin–orbit splittings at the band edges", "method": {"name": "r²SCAN with spin–orbit coupling", "program": "dft", "known_error": "In our tests on 11 semiconductors with no atom heavier than tellurium, r²SCAN's split-off energies were typically 5% under the measured ones (in Carrier and Wei, arXiv:cond-mat/0403409), while its gaps are usually too narrow, and its spin splittings have had only one test against measurement (Sakano et al., arXiv:1205.3005)."}, "notes": ["The bands, and so the gap, were made self-consistent with spin–orbit coupling, with no atom moved.", "The crystal has an inversion, which with time reversal keeps every level twofold, so no band's spins are split.", "Coordinates of k are in the reciprocal axes of the conventional cell."], "caution": "The crystal's structure or ground state is in some doubt; see the notes after the results.", "values": {"r²SCAN_gap_without_the_coupling_eV": 1.7, "r²SCAN_gap_with_the_coupling_eV": 1.67, "valence_top_at": "zone-boundary point k = (0.5, 0, 0)", "conduction_bottom_at": "near k = (0.49, 0, −0.2)", "valence_spin_splitting_meV": 0, "valence_spin_splitting_coefficient_α_eV_Å": 0, "conduction_spin_splitting_meV": 0, "conduction_spin_splitting_coefficient_α_eV_Å": 0}, "structure": {"cell": {"a": 3.78, "b": 25.669, "c": 7.373, "beta": 108.25}, "sites": [["Pd", "2a", 0, 0, 0], ["C", "4e", 0.0552, 0.1566, 0.8273], ["C", "4e", 0.1062, 0.1099, 0.925], ["C", "4e", 0.2037, 0.6584, 0.8557], ["C", "4e", 0.2692, 0.7052, 0.9645], ["C", "4e", 0.3337, 0.5682, 0.8262], ["C", "4e", 0.4004, 0.6135, 0.9335], ["N", "4e", 0.0854, 0.5668, 0.6506], ["N", "4e", 0.3289, 0.7423, 0.058], ["H", "4e", 0.2147, 0.1907, 0.8907], ["H", "4e", 0.3066, 0.1055, 0.0657], ["H", "4e", 0.3959, 0.1127, 0.4257], ["H", "4e", 0.4828, 0.5326, 0.8792], ["Cl", "4e", 0.1198, 0.5428, 0.2485]], "relaxed_in": "r²SCAN+rVV10", "starting_structure": "a measured one from the Crystallography Open Database"}, "ground_state": {"method": "r²SCAN+rVV10", "program": "dft", "energy_above_hull_meV_per_atom": 314, "magnetic_order": "none"}, "notes_on_the_results": {"notes": ["Without the coupling, neither edge is a threefold level that lies clear of the other bands, so no split-off energy is given.", "The remaining notes are on the crystal's structure and ground state.", "In our tests on crystals of molecules, so narrow a gap in r²SCAN+rVV10 was typically 25 to 40% narrower than HSE06's."]}, "run_times": {"this_property": ["r²SCAN single point, 2 runs (54 atoms): 11 s (18 k-points) and 28 s (60 k-points) on 16 vCPUs (Intel Xeon).", "r²SCAN single point with band energies, 3 runs (54 atoms, 18 k-points): from 8 s (bands at 11 k-points) to 64 s (bands at 43 k-points) on 16 vCPUs, summing to 92 s.", "r²SCAN+SOC single point with band energies (54 atoms, 18 k-points, with a search for the band edges over many further k-points): 25 s on 16 vCPUs (AMD EPYC).", "Together these used 42 vCPU-minutes."]}}